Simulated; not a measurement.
{"formula": "Hg3SiSe2F6", "space_group": "P-3m1", "property": "orbital make-up of the electronic states", "method": {"name": "r²SCAN+rVV10, with Löwdin's projections of the states", "program": "our DFT code", "known_error": "In our tests on 61 crystals, our DFT code and VASP agreed within 0.05 eV on a centre and 1 point on a share nine times in ten, but another choice of orbitals often changes a share by 10 to 60% of itself, and typically moves a centre by 0.1 eV, or by 0.3 for an early metal's d and 0.7 for a metal's p."}, "notes": ["Our DFT code projects the states on free atoms' orbitals, made orthogonal by Löwdin's method, and our own script averages over energy, so counts and shares are approximate.", "A shell's centre is the mean energy of the middle 80% of its filled states, over all its element's atoms, and its marks are the means around their 10% and 90% points. Its count includes its share of the bonds, so a formally empty shell has one too.", "What a shell has below the lowest energy that is counted, as in the 2s bands of N, O and F, is left out, so its count can be short.", "Energies are from the valence-band top, and states are counted down to −12 eV, or −17 for Hg 5d. A shell may have gaps between its marks, so its centre is a mean and needn't be a level. Weight in a distant band can pull a mark far out, and the centre too.", "The shares of the highest filled and the lowest empty state are means over any states that are degenerate with them. Those within 0.3 eV can differ, since a flatter band nearby can outweigh that state.", "These states are calculated without spin–orbit coupling, which would split Hg 5d and Se 4p.", "The remaining notes are on the crystal's structure and ground state.", "The gap of a halide in r²SCAN+rVV10 is typically 25 to 35% too narrow, by our tests."], "caution": "Some of these results are doubtful; see the notes after them.", "structure": {"cell": {"a": 7.387, "c": 4.465}, "sites": [["Hg", "3e", 0.5, 0, 0], ["Si", "1b", 0, 0, 0.5], ["Se", "2d", "1/3", "2/3", 0.282], ["F", "6i", 0.109, 0.891, 0.2837]], "relaxed_in": "r²SCAN+rVV10", "starting_structure": "a calculated one, made by putting other elements into a structure from the Materials Project or the Crystallography Open Database and relaxing it with the learned potential PET-OMat"}, "values": {"filled_shells": {"Hg 5d": {"electrons_per_atom": 9.9, "centre_eV": -5.04, "lower_mark_eV": -6.0, "upper_mark_eV": -4.0}, "Si 3p": {"electrons_per_atom": 0.6, "centre_eV": -4.03, "lower_mark_eV": -5.0, "upper_mark_eV": -2.2}, "Se 4p": {"electrons_per_atom": 4.5, "centre_eV": -1.64, "lower_mark_eV": -5.7, "upper_mark_eV": -0.2}, "F 2p": {"electrons_per_atom": 5.7, "centre_eV": -2.07, "lower_mark_eV": -4.7, "upper_mark_eV": -0.4}}, "shares_within_0.3_eV_of_the_valence_band_top_percent": {"F 2p": 60, "Se 4p": 31, "Hg 5d": 3, "the rest": 5}, "shares_within_0.3_eV_of_the_conduction_band_bottom_percent": {"Se 4p": 39, "Hg 5d": 8, "F 2p": 1, "the rest": 51}, "shares_of_the_highest_filled_state_percent": {"F 2p": 62, "Se 4p": 29, "Hg 5d": 3, "the rest": 6}, "shares_of_the_lowest_empty_state_percent": {"Se 4p": 43, "Hg 5d": 10, "the rest": 47}}, "ground_state": {"method": "r²SCAN+rVV10", "program": "our DFT code", "energy_above_hull_meV_per_atom": 84, "magnetic_order": "none"}, "notes_on_the_results": {"notes": ["The rest of the states lies in shells that aren't named, such as most elements' outer s, or in no orbital, as between the atoms. At the conduction-band bottom it is so large that the named shells are a poor description. Most metals' empty p shells aren't projected on, so their neighbours' counts and shares take in part of that weight.", "The remaining notes are on the crystal's structure and ground state.", "The crystal lies 84 meV per atom above another structure of this formula, one from our own calculations in space group P-3m1 too but with its atoms arranged differently."]}, "run_times": {"this_property": ["Our DFT code, r²SCAN+rVV10 single point with density of states (12 atoms, 96 k-points, 1,053-point k-mesh for the density of states): 22 s on 16 vCPUs (Intel Xeon)."]}}